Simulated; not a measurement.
{"formula": "CdFe2O4", "space_group": "Fd-3m", "property": "relaxed structure and ground state", "method": {"name": "vdW-DF-cx", "program": "VASP 6.6.1", "in_general": "The crystal is relaxed with density functional theory in VASP, a plane-wave PAW code, using vdW-DF-cx, a nonlocal van der Waals functional, with spin. DFT starts from a learned potential's guess (PET-MAD or PET-OMat) where that lies near the starting structure, and from the starting structure too where the guess goes far. A few collinear magnetic orders are tried wherever a moment survives, and the relaxation keeps the starting symmetry unless such an order lowers it. All this is at 0 K, for perfectly ordered crystals, without zero-point energy, spin–orbit coupling or a Hubbard U. VASP gives the energies, forces and stresses, and our own optimiser moves the atoms and the cell, with the stress corrected for the finite cutoff.", "caveats": ["This functional's exchange is a GGA's, which makes a magnetic insulator's gap far too narrow, or closes it. In our test rev-vdW-DF2 gave NiCl₂ 1.0 eV, where HSE06 gave 4.2."]}, "notes": ["This functional's exchange is a GGA's, which makes a magnetic insulator's gap far too narrow, or closes it. In our test rev-vdW-DF2 gave NiCl₂ 1.0 eV, where HSE06 gave 4.2."], "values": {"volume_Å3_per_atom": 11.66, "density_g_per_cm3": 5.86, "formation_energy_eV_per_atom": -1.221, "band_gap_eV": 0.42, "least_direct_gap_eV": 0.49, "magnetic_order": "antiferromagnetic", "net_spin_moment_μB_per_formula_unit": 0.0, "largest_atomic_spin_moment_μB": 3.57}, "structure": {"origin_choice": 2, "cell": {"a": 8.677}, "sites": [["Cd", "8a", 0.125, 0.125, 0.125], ["Fe", "16d", 0.5, 0.5, 0.5], ["O", "32e", 0.2679, 0.2679, 0.2679]], "relaxed_in": "vdW-DF-cx", "starting_structure": "a calculated one from the Materials Project", "before_relaxation": {"space_group": "Fd-3m", "origin_choice": 2, "cell": {"a": 8.736}, "sites": [["Cd", "8a", 0.125, 0.125, 0.125], ["Fe", "16d", 0.5, 0.5, 0.5], ["O", "32e", 0.2672, 0.2672, 0.2672]]}}, "notes_on_the_results": {"notes": ["Relaxed CdFe₂O₄: space group Fd-3m, 14 atoms in the primitive cell, 11.66 Å³ per atom, 5.86 g/cm³", "Neighbours: Cd has 4 O at 2.15 Å [CdO₄ tetrahedron]. Fe has 6 O at 2.03 Å [FeO₆ octahedron, angles 81 to 99°]. O has 3 Fe at 2.03 Å and 1 Cd at 2.15 Å. The shortest Fe–Fe distance is 3.07 Å, Cd–Fe 3.60 Å and Cd–Cd 3.76 Å.", "Formation energy: −1.221 eV per atom, from hcp Cd (space group P6_3/mmc), ferromagnetic bcc Fe (space group Im-3m) and O₂ molecules.", "Magnetism: antiferromagnetic, with no net moment. Spins are opposed in 2/3 of the Fe–Fe pairs at 3.07 Å. The spins form (210) layers 1.0 Å apart, two up and two down. The moments within atomic spheres, whose radii are about 0.4 of each atom's shortest bond and so grow with it, are Fe ±3.57, O ±0.07 μB.", "This is the lowest state found from 14 collinear starts. On the structure relaxed from parallel spins, rougher runs with fewer k-points give the states these energies in meV per Fe, by the share of Fe–Fe pairs that are opposed: this order (2/3 at 3.08 Å and 1/3 at 5.33 Å), −163; 2/3 at 3.08 Å and 2/3 at 5.33 Å, −150; half at 3.08 Å and half at 5.33 Å, −112; 1/3 at 3.08 Å and 2/3 at 5.33 Å, −104; parallel, 0. With each relaxed and with the full k-points, this state lies 174 meV per Fe below parallel spins. The list leaves out the state without moments, which lies at +488. In the list, the states at −112 and 0 are metals.", "This order strains the crystal by up to 1.4% and shifts atoms by up to 0.02 Å, which is averaged out in the structure above. Before that averaging, Fe has 6 O (2 at 2.01, 2 at 2.02 and 2 at 2.05 Å).", "Band gap (vdW-DF-cx): 0.42 eV, indirect. The least direct gap is 0.49 eV. That is in the zone of the magnetic cell, which is twice as large as the crystal's primitive cell and folds its bands."]}, "run_times": {"this_calculation": ["VASP, vdW-DF-cx single point, 16 runs (14 atoms): from 38 s (3×3×3 k-mesh, spin-polarised, light settings) to 3.2 min (4×4×4 k-mesh, spin-polarised, light settings) on 16 vCPUs, summing to 29 min.", "VASP, vdW-DF-cx single point, 5 runs (28 atoms, spin-polarised): from 1.8 min (54 k-points, light settings) to 6.1 min (64 k-points) on 32 vCPUs (AMD EPYC), summing to 18 min.", "The learned potential PET-OMat, finite-difference Hessian to precondition DFT's relaxation, 4 runs: from 6 s (14 atoms) to 12 s (28 atoms) on 4 vCPUs (AMD EPYC), summing to 39 s.", "VASP, vdW-DF-cx relaxation, 3 runs (14 atoms, 5×5×5 k-mesh): from 3.9 min (spin-polarised, 3 steps) to 8.7 min (spin-polarised, 5 steps) on 16 vCPUs, summing to 18 min.", "VASP, vdW-DF-cx relaxation (28 atoms, 36 k-points, spin-polarised, 5 steps): 18 min on 32 vCPUs (AMD EPYC).", "VASP, vdW-DF-cx single point with band energies (28 atoms, 64 k-points, bands at 86 k-points, spin-polarised): 25 min on 32 vCPUs (AMD EPYC).", "Together these used 45 vCPU-hours."]}}